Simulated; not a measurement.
{"fragment": "RhI3", "formula": "RhI3", "face": "RhAl(110)", "about": "Part of a network of reactions for the thermal atomic layer deposition of RhAl on itself. The slab was cut from the crystal at rev-vdW-DF2's lattice (a = 2.990 Å), and is 6.4 Å thick, with its lowest 50% of atoms held and Al and Rh outermost. In rev-vdW-DF2 it had the lowest surface energy of 8 endings of 5 low-index faces that aren't polar, each in its smallest cell, at chemical potentials midway between those of the film's equilibria with its two neighbouring solids. In rev-vdW-DF2's tests of this slab with Cl, CO and an adatom, a finer k-mesh than the energies' moved an energy of adsorption by up to 0.04 eV (2.3%), a wider cell (where the site was the same) by 0.009 eV (0.5%), and more held layers by 0.06 eV (3.7%), where the percentages are of those energies' mean size.", "method": "Plane-wave PAW DFT. rev-vdW-DF2 made the structures and vibrations, from starts that learned potentials proposed, and r²SCAN+rVV10, optB88-vdW and RPBE are single points on those structures. optB88-vdW is close kin to rev-vdW-DF2, so their agreement shows little, and RPBE has no dispersion, so it binds large fragments too weakly. A star marks what is adsorbed. Each fragment is alone in its cell on a clean face, where a film that grows is crowded and rough. Energies are electronic, with no zero-point energy unless they say so. The slab is Al32Rh32, with its lowest 32 atoms held, in a cell of 1.01 nm² by 22.5 Å, with a dipole correction. Its k-mesh is 2×2 shifted for structures and 3×3 for energies, which are extrapolated from a Gaussian smearing of 0.2 eV. Each energy had a search for lower electronic states. rev-vdW-DF2's also tested for a magnet, and the other methods have spin only where it found one. Free molecules and solids were relaxed in rev-vdW-DF2 too, in cells and meshes of their own, and each method has one cutoff for them and the slab. Atoms count as bonded within 1.22 times the sum of their covalent radii plus 0.1 Å, and hollows of different stacking aren't told apart. Wavenumbers are with the slab held still, so by the reduced mass the stretch of a bond to one of its atoms is too low, by up to about half where that atom is much the lighter.", "search": "The learned potential PET-MAD relaxed 112 starts, which were made by docking it at random sites. It then tried 64 changes to the lowest. Another learned potential relaxed 144 more starts. DFT relaxed 3 of the proposed structures.", "known_errors": ["Against 9 binding energies of H, O and small molecules on Ru, Rh and Ir, derived from measurements, the mean absolute error was 0.33 eV (29% of the mean size) in rev-vdW-DF2, 0.49 (43%) in r²SCAN+rVV10, 0.33 (29%) in optB88-vdW and 0.29 (25%) in RPBE. In rev-vdW-DF2, all of them were too strong. RPBE's error is mostly that of NH₃ and two alkanes, which it binds too weakly or not at all. In rev-vdW-DF2, 7 differences between them of over 0.2 eV (0.61 on average) were 25% off, and 100% had the right sign. So rev-vdW-DF2 missed our pass mark (0.2 eV and 25%, with differences under 50% off and 85% right in sign). Trends between faces are barely tested. No measured case had a halogen, a precursor or a large ligand, or was on Mo or a compound.", "In all 26 whole reactions that were checked against tabulated enthalpies (of metal halides, carbonyls and RuO₄), all four methods put the way from the gaseous precursor to the film too far uphill, by a mean 1.6 to 1.9 eV a molecule (47% to 57% of the mean size). Their spread doesn't show this error, and how it's shared among the steps is unknown.", "A random 75 early fragments were searched again, about three times as hard and from another seed. In rev-vdW-DF2 that found a state over 0.1 eV lower (3% of a mean formation energy) in 6 of them, by at most 0.8 eV. The larger ones among them had had about 50 to 65 starts on PET-MAD, where later ones have 112."], "first_starts_that_became_something_else_on_PET-MAD": {"RhI2* + I*": 3}, "adsorption_energy_eV": {"reaction": "RhI3(g) → RhI3*", "rev-vdW-DF2": -6.22, "r²SCAN+rVV10": -6.74, "optB88-vdW": -6.05, "RPBE": -4.37, "range": "2.37 eV, 41% of their mean size (0.69 eV without RPBE)", "signs": "agree"}, "formation_energy_eV": {"reaction": "Rh(solid) + 3 HI(g) → RhI3* + 1.5 H2(g)", "rev-vdW-DF2": -5.13, "r²SCAN+rVV10": -5.61, "optB88-vdW": -5.16, "RPBE": -3.64, "range": "1.97 eV, 40% of their mean size (0.48 eV without RPBE)", "signs": "agree"}, "desorption": {"about": "Whole, by detailed balance with an ideal gas, assuming that every collision sticks with no barrier, on 15 sites a nm². It may react sooner. The adsorbate's atoms vibrate harmonically on a rigid slab, with imaginary modes and those under 50 cm⁻¹ raised to that, which understates the entropy of what is loosely bound.", "°C": [200, 300, 400], "rev-vdW-DF2_zero_point_change_on_adsorbing_eV": 0.02, "free_energy_of_adsorption_at_10_Pa_eV": {"rev-vdW-DF2": [-4.77, -4.48, -4.2], "r²SCAN+rVV10": [-5.28, -5.0, -4.71], "optB88-vdW": [-4.6, -4.31, -4.03], "RPBE": [-2.92, -2.63, -2.34]}, "log10_rate_constant_per_s": {"rev-vdW-DF2": [-47.3, -35.9, -27.9], "r²SCAN+rVV10": [-52.7, -40.4, -31.8], "optB88-vdW": [-45.4, -34.4, -26.7], "RPBE": [-27.5, -19.6, -14.1], "range": [25.2, 20.8, 17.7], "range_without_RPBE": [7.3, 6.0, 5.1]}}, "in_rev-vdW-DF2": {"bonded": "Rh to 2 Al and 2 Rh; I to 1 Al and 1 Rh; I to 1 Al and 2 Rh (×2)", "bonds_to_the_slab_Å": {"Rh1–Al(s)": [2.36, 2.47], "Rh1–Rh(s)": [2.91, 2.93], "I2–Rh(s)": [2.74], "I2–Al(s)": [3.25], "I3–Rh(s)": [2.81, 2.86], "I3–Al(s)": [3.21], "I4–Rh(s)": [2.76, 3.05], "I4–Al(s)": [3.11]}, "own_bonds_Å": {"Rh1–I2": 2.82, "Rh1–I3": 2.67, "Rh1–I4": 2.71}, "bader_charge_e": -1.32, "bader_charges_e": {"Rh1": -0.79, "I2": -0.21, "I3": -0.14, "I4": -0.18}, "work_function_eV": {"clean": 5.05, "with_it": 4.82}, "d_band_centre_of_the_bonded_atoms_when_clean_eV": -1.61, "largest_move_of_a_slab_atom_Å": 0.17, "wavenumbers_cm-1": "28 40 49 60 72 93 99 102 106 123 159 173", "poses_and_their_eV_above_it_on_the_structures_mesh": [["Rh to 2 Al and 2 Rh; I to 1 Al and 1 Rh; I to 1 Al and 2 Rh (×2)", 0.0], ["Rh to 1 Al and 2 Rh; I to 1 Al and 2 Rh (×3)", 0.7]], "structure_Å": "Rh1 0.00 0.00 1.77; I2 2.59 0.82 2.52; I3 -1.01 2.41 2.30; I4 0.43 -2.62 2.33; Al(s) 0.78 1.11 -0.17; Al(s) -1.09 -1.29 -0.03; Rh(s) -1.92 1.18 -0.11; Rh(s) 1.63 -1.41 -0.19; Rh(s) 3.34 1.06 -0.11; Al(s) -2.79 3.61 -0.08; Rh(s) -0.17 3.53 -0.15; Rh(s) -0.10 -3.75 -0.13"}, "doubts": ["Some of these results are doubtful; see the notes after them."], "notes_on_the_results": {"doubts": ["In DFT 1 of its 3 starts didn't stay whole, and the lowest of those became RhI2* + I*, so this minimum may be a high and short-lived one, whose energy is no guide to how strongly the face binds it."]}, "run_times": ["a search for a fragment's poses with the learned potential PET-MAD (68 atoms): 190 s on 16 vCPUs (AMD EPYC).", "relaxations with a learned potential, and not DFT (68 atoms): 20 s on one shared H100.", "rev-vdW-DF2 relaxation of a slab, 4 runs (64 to 68 atoms): 21 to 365 s each on 16 vCPUs (AMD EPYC, Intel Xeon).", "rev-vdW-DF2 single point on a slab, with a search for lower electronic states, 3 runs (64 to 68 atoms): 12 to 155 s each on 16 vCPUs (AMD EPYC).", "r²SCAN+rVV10 single point on a slab, with a search for lower electronic states, 2 runs (64 to 68 atoms): 55 to 70 s each on 16 vCPUs (AMD EPYC).", "optB88-vdW single point on a slab, with a search for lower electronic states, 2 runs (64 to 68 atoms): 19 to 22 s each on 16 vCPUs (AMD EPYC).", "RPBE single point on a slab, with a search for lower electronic states, 2 runs (64 to 68 atoms): 16 to 26 s each on 16 vCPUs (AMD EPYC).", "rev-vdW-DF2 force constants of an adsorbate by finite differences in the DFT code (68 atoms): 835 s on 16 vCPUs (Intel Xeon)."]}